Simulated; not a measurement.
{"formula": "Cu2HgSnSe3S", "space_group": "Cm", "property": "band gap", "method": {"name": "HSE06, without phonons or spin–orbit coupling, but for the values that name the coupling", "program": "dft", "known_error": "In our tests on 80 compounds of Cu or Ag, HSE06 missed the measured gap by 0.35 eV on average, and was usually too narrow."}, "notes": ["The change that spin–orbit coupling makes to the gap is from HSE06 made self-consistent with it.", "The remaining notes are on the crystal's structure and ground state.", "r²SCAN puts Cu's and Ag's filled d levels too high, so such a compound's gap is typically 0.6 to 1.1 eV too narrow, and can close."], "caution": "Some of these results are doubtful; see the notes after them.", "structure": {"cell": {"a": 8.185, "b": 8.199, "c": 6.979, "beta": 125.59}, "sites": [["Cu", "4b", 0, 0.2354, 0], ["Hg", "2a", 0.4898, 0, 0.4815], ["Sn", "2a", 0.9987, 0, 0.4839], ["Se", "2a", 0.611, 0, 0.1987], ["Se", "4b", 0.1371, 0.2431, 0.7715], ["S", "2a", 0.0982, 0, 0.2107]], "relaxed_in": "r²SCAN", "starting_structure": "a calculated one from the Open Quantum Materials Database"}, "values": {"band_gap_eV": 0.41, "gap_type": "direct", "valence_top_at": "Γ", "conduction_bottom_at": "Γ", "least_direct_gap_eV": 0.41, "band_gap_with_spin_orbit_eV": 0.36, "least_direct_gap_with_spin_orbit_eV": 0.36}, "ground_state": {"method": "r²SCAN", "program": "dft", "energy_above_hull_meV_per_atom": 11, "band_gap_eV": 0.0, "band_gap_with_spin_orbit_eV": 0.0, "magnetic_order": "none"}, "notes_on_the_results": {"notes": ["In so narrow a gap the coupling may have inverted the bands, which this calculation doesn't check."]}, "run_times": {"this_property": ["HSE06 single point with band energies, 6 runs (8 atoms): from 22 s (45 k-points, bands at 3 k-points) to 54 s (60 k-points, bands at 3 k-points) on 16 vCPUs, summing to 3.7 min.", "HSE06 single point, 3 runs (8 atoms): from 46 s (45 k-points) to 81 s (60 k-points) on 16 vCPUs, summing to 3.0 min.", "HSE06+SOC single point with band energies, 3 runs (8 atoms, 60 k-points): from 3.3 min to 3.7 min (both of those: bands at 5 k-points) on 32 vCPUs, summing to 10 min.", "Together these used 7.4 vCPU-hours."]}}